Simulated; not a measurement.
{"formula": "KTl2In3Cl6", "space_group": "C2/m", "property": "band gap", "method": {"name": "HSE06, without phonons or spin–orbit coupling, but for the values that name the coupling", "program": "dft", "known_error": "In our tests on 150 semiconductors to which it gave 1 to 4 eV, HSE06 missed the measured gap by 0.3 eV on average, and was up to about 1 eV too narrow in ionic ones."}, "notes": ["The change that spin–orbit coupling makes to the gap is from HSE06 made self-consistent with it.", "In our tests on five halides of Tl or Pb, HSE06's gap with the coupling was 0.4 to 1.0 eV narrower than the measured one.", "Coordinates of k are in the reciprocal axes of the conventional cell."], "values": {"band_gap_eV": 2.83, "gap_type": "direct", "valence_top_at": "zone-boundary point k = (0.5, 0.5, −0.5)", "conduction_bottom_at": "zone-boundary point k = (0.5, 0.5, −0.5)", "least_direct_gap_eV": 2.83, "band_gap_with_spin_orbit_eV": 2.72, "least_direct_gap_with_spin_orbit_eV": 2.72}, "structure": {"cell": {"a": 7.784, "b": 13.283, "c": 7.741, "beta": 108.87}, "sites": [["K", "2a", 0, 0, 0], ["Tl", "4g", 0, 0.3348, 0], ["In", "2d", 0, 0.5, 0.5], ["In", "4h", 0, 0.1687, 0.5], ["Cl", "4i", 0.2326, 0, 0.7386], ["Cl", "8j", 0.2399, 0.1617, 0.2409]], "relaxed_in": "r²SCAN+rVV10", "starting_structure": "a calculated one from the Alexandria database"}, "ground_state": {"method": "r²SCAN+rVV10", "program": "dft", "energy_above_hull_meV_per_atom": 85, "band_gap_eV": 2.32, "band_gap_with_spin_orbit_eV": 2.21, "magnetic_order": "none"}, "notes_on_the_results": {"notes": ["The valence bands are as high at the zone-boundary point k = (0, 1, 0), to within 0.01 eV."]}, "run_times": {"this_property": ["HSE06 single point with band energies, 2 runs (12 atoms): 29 s (3×3×3 k-mesh, bands at 5 k-points) and 29 s (12 k-points, bands at 1 k-point) on 16 vCPUs (Intel Xeon).", "HSE06+SOC single point with band energies (12 atoms, 12 k-points, bands at 1 k-point): 55 s on 16 vCPUs (Intel Xeon).", "Together these used 30 vCPU-minutes."]}}